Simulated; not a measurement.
{"formula": "CaO", "space_group": "Fm-3m", "property": "sound speeds, the Debye temperature, and rough estimates of the thermal conductivity", "method": {"name": "Christoffel's equation for sound, starting from the crystal as relaxed in MS2", "program": "VASP 6.6.1", "run_in": "MS2", "by_quantity": ["Debye temperature, longitudinal speed of sound, transverse speed of sound: MS2, from the elastic constants"], "in_general": "The elastic constants, from strained cells in the ground state's own method, give the speeds and the Debye temperature. Cahill's model gives the conductivity of a glass, and Slack's formula a rough one for the crystal, with no scattering calculated and the anharmonicity guessed from Poisson's ratio. In our test on 51 measured crystals, with r²SCAN's elastic constants, Slack's was typically off by a factor of 2.6, either way. The ground state's own program gives the stresses. Our own scripts fit the elastic constants to them, and apply the published formulas."}, "values": {"longitudinal_sound_speed_of_a_polycrystal_in_km/s": 8.11, "shear_sound_speed_of_a_polycrystal_in_km/s": 4.9, "Debye_mean_of_the_sound_speeds_in_km/s": 5.42, "highest_sound_speed_in_any_direction_in_km/s": 8.18, "lowest_sound_speed_in_any_direction_in_km/s": 4.84, "acoustic_impedance_of_a_polycrystal_in_MRayl": 27.4, "Debye_temperature_from_the_elastic_constants_in_K": 673, "least_lattice_thermal_conductivity_at_300_K_by_Cahill's_model_in_W/(m_K)": 1.33, "lattice_thermal_conductivity_at_300_K_by_Slack's_formula_in_W/(m_K)": 79.1}, "structure": {"cell": {"a": 4.796}, "sites": [["Ca", "4a", 0, 0, 0], ["O", "4b", 0.5, 0.5, 0.5]], "relaxed_in": "MS2", "starting_structure": "a measured one from the Crystallography Open Database"}, "notes_on_the_results": {"notes": ["Sound, from the elastic constants by VASP's MS2: in a polycrystal 8.11 km/s lengthwise and 4.90 in shear, from a bulk modulus of 114 GPa, a shear modulus of 81.1 GPa and a density of 3.38 g/cm³. Its acoustic impedance is 27.4 MRayl.", "The three waves' speeds in km/s are 8.18, 4.84 and 4.84 along a. Over all directions they range from 4.84 to 8.18.", "Debye temperature: 673 K, from a mean speed of 5.42 km/s, which is over the single crystal's directions and weights the slowest waves most.", "Cahill's model gives 1.33 W/(m K) at 300 K for the conductivity that its lattice would have as a glass, which is roughly the least that it could have.", "Slack's formula gives 79 W/(m K) at 300 K, for 2 atoms in the primitive cell and a Grüneisen parameter of 1.33, which is only guessed from Poisson's ratio, 0.21. No scattering of phonons was calculated."]}, "run_times": {"this_calculation": ["The learned potential PET-OMat, finite-difference Hessian to precondition DFT's relaxation, 2 runs (2 atoms): 1 s each on 4 vCPUs (Intel Xeon).", "VASP, MS2 relaxation in a fixed cell for the elastic constants, 2 runs (2 atoms, 9×9×9 k-mesh, 1 step): 23 to 26 s each on 4 vCPUs (AMD EPYC).", "Together these used 3.4 vCPU-minutes."]}}